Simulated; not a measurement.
{"formula": "NaLa2TaO6", "space_group": "P2_1/c", "property": "Raman spectrum", "method": {"name": "harmonic modes at Γ, from force constants, Born charges and Raman tensors by perturbation theory in r²SCAN, with Placzek's formula for a powder's areas at 532 nm and 300 K, off resonance", "program": "The DFT code, with our own scripts for the modes, their symmetries and their areas", "known_error": "In our tests on 40 insulators, half of 110 measured Raman lines were met within 1.4%, and nine in ten within 7%; the line of largest area was the one that is measured strongest in 8 of 10 crystals (whose spectra we took from memory), and no efficiency was set against a measured one."}, "notes": ["Strongest means of largest area. Widths aren't calculated, and a narrow line may stand taller.", "Only a few kinds of bond are examined in naming a mode's motion, so it may also stretch others.", "The values leave out spin–orbit coupling.", "The remaining notes are on the crystal's structure and ground state.", "In a wide-gap oxide of Ti, V, Nb, Ta, Mo or W, the gap in r²SCAN is typically 0 to 15% below the measured edge of absorption, by our tests."], "caution": "Some of these results are doubtful; see the notes after them.", "values": {"lines_allowed_by_symmetry": 24, "strongest_line_cm-1": 430, "strongest_line_percent_of_area": 11, "strongest_line_efficiency_1e-9_per_cm_per_sr": 76, "total_efficiency_1e-9_per_cm_per_sr": 670, "lines": [{"frequency_cm-1": 95, "symmetry": "Bg", "area_percent_of_strongest": 8, "kinetic_energy_and_motion": "La 80%, O 20%"}, {"frequency_cm-1": 97, "symmetry": "Ag", "area_percent_of_strongest": 43, "kinetic_energy_and_motion": "La 90%"}, {"frequency_cm-1": 111, "symmetry": "Ag", "area_percent_of_strongest": 87, "kinetic_energy_and_motion": "La 79%, O 21%"}, {"frequency_cm-1": 114, "symmetry": "Ag", "area_percent_of_strongest": 8, "kinetic_energy_and_motion": "La 76%, O 24%; stretches La–O"}, {"frequency_cm-1": 130, "symmetry": "Bg", "area_percent_of_strongest": 5, "kinetic_energy_and_motion": "La 80%, O 20%"}, {"frequency_cm-1": 153, "symmetry": "Bg", "area_percent_of_strongest": 47, "kinetic_energy_and_motion": "La 89%"}, {"frequency_cm-1": 181, "symmetry": "Bg", "area_percent_of_strongest": 78, "kinetic_energy_and_motion": "O 76%, La 24%; turns TaO₆ groups"}, {"frequency_cm-1": 202, "symmetry": "Ag", "area_percent_of_strongest": 34, "kinetic_energy_and_motion": "O 60%, La 40%; turns TaO₆ groups"}, {"frequency_cm-1": 230, "symmetry": "Ag", "area_percent_of_strongest": 36, "kinetic_energy_and_motion": "O 88%; turns TaO₆ groups"}, {"frequency_cm-1": 241, "symmetry": "Bg", "area_percent_of_strongest": 10, "kinetic_energy_and_motion": "O 93%; turns TaO₆ groups"}, {"frequency_cm-1": 267, "symmetry": "Bg", "area_percent_of_strongest": 24, "kinetic_energy_and_motion": "O 85%; turns TaO₆ groups"}, {"frequency_cm-1": 289, "symmetry": "Ag", "area_percent_of_strongest": 36, "kinetic_energy_and_motion": "O 97%; turns TaO₆ groups"}, {"frequency_cm-1": 376, "symmetry": "Ag", "area_percent_of_strongest": 41, "kinetic_energy_and_motion": "O 99%; bends TaO₆ groups"}, {"frequency_cm-1": 401, "symmetry": "Bg", "area_percent_of_strongest": 17, "kinetic_energy_and_motion": "O 97%; bends TaO₆ groups"}, {"frequency_cm-1": 412, "symmetry": "Ag", "area_percent_of_strongest": 96, "kinetic_energy_and_motion": "O 100%; bends TaO₆ groups"}, {"frequency_cm-1": 428, "symmetry": "Bg", "area_percent_of_strongest": 43, "kinetic_energy_and_motion": "O 100%; bends TaO₆ groups"}, {"frequency_cm-1": 430, "symmetry": "Ag", "area_percent_of_strongest": 100, "kinetic_energy_and_motion": "O 100%; bends TaO₆ groups"}, {"frequency_cm-1": 484, "symmetry": "Bg", "area_percent_of_strongest": 10, "kinetic_energy_and_motion": "O 100%; bends TaO₆ groups"}, {"frequency_cm-1": 525, "symmetry": "Ag", "area_percent_of_strongest": 24, "kinetic_energy_and_motion": "O 100%; stretches Ta–O antisymmetrically"}, {"frequency_cm-1": 551, "symmetry": "Ag", "area_percent_of_strongest": 15, "kinetic_energy_and_motion": "O 100%; stretches Ta–O antisymmetrically"}, {"frequency_cm-1": 567, "symmetry": "Bg", "area_percent_of_strongest": 15, "kinetic_energy_and_motion": "O 100%; stretches Ta–O antisymmetrically"}, {"frequency_cm-1": 593, "symmetry": "Bg", "area_percent_of_strongest": 16, "kinetic_energy_and_motion": "O 99%; stretches Ta–O antisymmetrically"}, {"frequency_cm-1": 733, "symmetry": "Ag", "area_percent_of_strongest": 82, "kinetic_energy_and_motion": "O 100%; stretches Ta–O symmetrically"}, {"frequency_cm-1": 737, "symmetry": "Bg", "area_percent_of_strongest": 3, "kinetic_energy_and_motion": "O 100%; stretches Ta–O symmetrically"}], "optical_modes_by_where_symmetry_allows_them": {"Raman": "12Ag + 12Bg", "infrared": "17Au + 16Bu"}, "mean_electronic_permittivity": 4.2}, "structure": {"cell": {"a": 5.692, "b": 5.975, "c": 9.882, "beta": 124.32}, "sites": [["Na", "2a", 0, 0, 0], ["La", "4e", 0.2293, 0.0587, 0.7456], ["Ta", "2d", 0.5, 0, 0.5], ["O", "4e", 0.1634, 0.1753, 0.4489], ["O", "4e", 0.2615, 0.7226, 0.4304], ["O", "4e", 0.3884, 0.0521, 0.2718]], "relaxed_in": "r²SCAN", "starting_structure": "a calculated one from the Materials Project"}, "ground_state": {"method": "r²SCAN", "program": "dft", "energy_above_hull_meV_per_atom": 0, "magnetic_order": "none"}, "notes_on_the_results": {"notes": ["The line at 412 cm⁻¹ is 96% as strong as the strongest, so a small error could make them change places.", "A spectrum might not resolve the strongest and the line at 428.2 cm⁻¹. As one line, they would have an efficiency of 109 × 10⁻⁹ per cm and steradian, but only vibrations that symmetry makes equal count as one line here.", "In the vibration at 430 cm⁻¹, with the largest move of an atom taken as 0.1 Å, the first-order changes of length include −0.03 to +0.05 Å for Na–O (2.33 to 2.37 Å long, and changing most at 2.33) and −0.10 to +0.06 Å for La–O (2.37 to 2.82 Å long, and changing most at 2.41).", "For the three strongest lines, the sites with at least 15% of the kinetic energy are: O1 (60%), O3 (24%) and O2 (16%) in the Ag line at 430 cm⁻¹; O3 (38%), O2 (35%) and O1 (26%) in the Ag line at 412 cm⁻¹; La (79%) in the Ag line at 111 cm⁻¹. An element's sites are numbered in the structure's order.", "A separate calculation of its harmonic spectrum, by frozen waves, found no imaginary mode at its own wavevectors."]}, "run_times": {"this_property": ["r²SCAN DFPT Γ-point phonons, permittivity and Born charges with their ground state (20 atoms, 36 k-points, further k-points of its own for the field's response): 45 s on 16 vCPUs (AMD EPYC).", "r²SCAN DFPT Raman tensors and χ⁽²⁾ with their ground state (20 atoms, 18 k-points, further k-points of its own for the field's response): 63 s on 16 vCPUs (Intel Xeon).", "Together these used 29 vCPU-minutes."]}}